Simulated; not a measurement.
{"material": "amorphous ZnSnO₃", "defect": "interstitial O", "method": "These results are calculated by density functional theory, in the hybrid HSE06 unless a key names another functional. The film is modelled by 6 periodic cells, with no surface, which were chosen from 8 for a low energy and a wide gap. First the learned potential PET-MAD-S 1.6 quenched them from the melt at about 60 K/ps, with springs to keep hot anions from pairing. r²SCAN then aged each by keeping whichever of over 100 local disturbances lowered it, and r²SCAN+rVV10 relaxed it to zero stress. Plain r²SCAN then relaxed its atoms once more. Each site is a random hollow of a cell. The film only relaxes about the defect, and isn't melted or annealed with it. The search can move the defect by a bond or more, and to another place at each charge. Our plane-wave PAW DFT code relaxed each charge at fixed volume and spin, first in r²SCAN (500 eV) from distorted starts and from the neighbouring charges' structures, and then in HSE06 (450 eV) from the best of those, at the k-point (¼, ¼, ¼), with Γ too for the band edges. Spin–orbit coupling and zero-point motion are left out. Charged cells have Kumagai and Oba's correction, and vertical levels that of Gake et al., both in our own code, with the film's dielectric constants from perturbation theory in r²SCAN, at Γ in one to three of its cells.", "known_error": "In our tests, mostly on vacancies, H and main-group guests in oxides and nitrides, a site's thermodynamic level in HSE06 moved by 0.05 eV in VASP at the same structures (root mean square), by 0.2 in a cell four times as large, and by 0.2 with 60% more starts, which moved a mean of six sites by 0.1. Most hardly moved, and a few by 1 eV or more. Those starts moved HSE06's vertical levels by 0.4 eV, and formation energies in both HSE06 and r²SCAN by 0.2, apart from two sites in Si₃N₄. Where we compared them, HSE06's gaps of such cells lay from about 1.5 eV under measured ones (SiO₂ and AlN) to about 1 over (Nb₂O₅), so whether a level near an edge is in a real film's gap isn't settled.", "check_against_measurements": "In HSE06, eleven vertical levels in amorphous oxides were 0.9 eV from measured absorption, photoemission and detrapping energies (root mean square), which misses our bar of 0.6, though an absorption also has the attraction that these leave out. The error in a change was 1.2 eV, against 2.1 for predicting none. HSE06's thermodynamic levels in two silicate glasses failed against redox potentials in melts: under 80% of pairs were in order, and changes were worse than predicting none. A melt compensates each charge and these cells don't, and the errors follow the defect's charge, by about 1 eV for each unit.", "definitions": "A level is the Fermi level at which two relaxed charges are equal in energy, whatever barrier lies between them. A vertical level keeps the atoms of its first charge, and has no attraction between electron and hole. Each method's edges are its own highest filled and lowest empty levels of the same cell with nothing added. They can be tail states, and they and the film's own traps can lie on the miscoordinated atoms that a fast quench leaves. U is the level at which a charge gains an electron less that at which it loses one. It is given only at sites where every carrier is on or beside the defect, so its mean needn't be the difference of the mean levels. A carrier counts as spread if under about half of it lies in a sphere of 15 atoms' volume. So small a cell can't hold a shallow, hydrogen-like state. A state with no unpaired electron is spin-restricted. Each method has its own state of each charge, which is the lowest that it found, except that one with a spread carrier has to be 0.7 eV lower to count, and one with a carrier trapped elsewhere 0.5 eV. Charges that weren't tried can be lower, as the film itself can trap further carriers. A bond is any contact within 0.45 Å of the covalent radii's sum that no third atom bridges at over 80°. Formation energies have the Fermi level at the method's own valence edge, and exchange atoms with O₂ molecules. They leave out what the glass itself gained, where undoing the defect shows a gain. An atom's spin or share is that in its Voronoi cell.", "charges_tried": ["+1", "0", "−1", "−2"], "site": "6 of 6", "place_angstrom": [3.32, 7.0, 10.49], "the_host_cells_atoms_by_number_of_bonds_in_r2scan": {"O": {"3": 43, "4": 20}, "Sn": {"5": 6, "6": 15}, "Zn": {"4": 16, "5": 5}}, "structure_before_relaxing_made_from_the_r2scan_host": {"lattice_angstrom": [[10.931, -0.06, -0.038], [-0.057, 10.764, -0.009], [-0.039, -0.009, 11.216]], "positions_angstrom": {"O1": [8.85, 0.82, 0.41], "O2": [0.03, 9.98, 2.48], "O3": [3.78, 0.92, 6.0], "O4": [9.13, 6.54, 5.35], "O5": [6.94, 2.47, 2.72], "O6": [0.09, 7.4, 3.5], "O7": [7.5, 9.18, 10.05], "O8": [3.66, 3.14, 4.32], "O9": [6.67, 7.82, 4.94], "O10": [1.49, 5.23, 7.82], "O11": [2.49, 6.38, 4.69], "O12": [9.9, 8.09, 0.79], "O13": [5.19, 1.1, 9.05], "O14": [1.04, 8.43, 9.97], "O15": [1.39, 2.72, 6.97], "O16": [0.16, 9.62, 6.33], "O17": [8.4, 1.33, 8.66], "O18": [10.15, 7.43, 7.9], "O19": [6.67, 2.05, 6.4], "O20": [10.23, 5.59, 9.91], "O21": [7.55, 6.45, 10.49], "O22": [5.57, 5.61, 3.37], "O23": [9.93, 2.51, 2.31], "O24": [7.69, 4.59, 1.11], "O25": [5.06, 8.12, 0.39], "O26": [9.46, 3.15, 10.82], "O27": [7.79, 9.44, 2.19], "O28": [5.07, 5.14, 11.92], "O29": [5.25, 8.93, 8.5], "O30": [4.6, 8.67, 2.99], "O31": [5.09, 5.97, 9.47], "O32": [0.3, 4.28, 4.61], "O33": [3.5, 3.14, 10.13], "O34": [3.05, 5.8, 2.16], "O35": [7.09, 6.81, 7.83], "O36": [1.99, 7.91, 7.73], "O37": [4.65, 6.7, 6.61], "O38": [9.16, 1.73, 5.3], "O39": [0.8, 2.66, 9.71], "O40": [2.32, 9.14, 4.65], "O41": [3.38, 0.27, -0.01], "O42": [0.52, 0.4, 0.07], "O43": [6.07, 10.71, 4.37], "O44": [2.33, 0.14, 8.51], "O45": [4.39, 9.18, 6.18], "O46": [8.46, 4.35, 4.12], "O47": [1.25, 1.35, 3.98], "O48": [6.56, 2.66, 10.96], "O49": [4.16, 3.8, 7.36], "O50": [7.84, 9.45, 6.82], "O51": [10.45, 5.29, 1.55], "O52": [6.58, 4.74, 5.91], "O53": [3.79, 0.43, 2.8], "O54": [4.28, 2.77, 1.44], "O55": [10.21, 10.38, 8.95], "O56": [8.44, 6.71, 2.8], "O57": [9.21, 9.49, 4.53], "O58": [6.89, 4.1, 8.69], "O59": [9.34, 4.28, 7.21], "O60": [1.84, 5.34, 10.55], "O61": [5.78, 0.16, 0.94], "O62": [2.3, 8.64, 1.45], "O63": [1.64, 3.3, 1.23], "Sn64": [4.01, 10.29, 4.56], "Sn65": [5.57, 5.25, 7.63], "Sn66": [2.43, 3.54, 8.43], "Sn67": [6.09, 7.77, 9.91], "Sn68": [9.93, 1.39, 9.9], "Sn69": [8.26, 2.65, 1.21], "Sn70": [8.15, 3.34, 5.93], "Sn71": [9.49, 8.31, 6.16], "Sn72": [0.61, 9.2, 0.56], "Sn73": [0.19, 4.24, 11.27], "Sn74": [0.83, 6.62, 9.08], "Sn75": [0.87, 9.58, 8.2], "Sn76": [7.26, 6.0, 4.41], "Sn77": [6.1, 8.25, 6.81], "Sn78": [6.52, 4.71, 10.6], "Sn79": [9.45, 8.53, 2.76], "Sn80": [2.96, 7.67, 6.04], "Sn81": [4.05, 9.67, 1.27], "Sn82": [3.22, 4.43, 0.62], "Sn83": [4.84, 1.62, 10.95], "Sn84": [10.13, 5.52, 3.56], "Zn85": [8.95, 6.29, 0.67], "Zn86": [6.49, 8.99, 3.42], "Zn87": [2.28, 2.12, 5.45], "Zn88": [10.54, 2.41, 4.13], "Zn89": [4.13, 10.63, 7.94], "Zn90": [0.66, 10.25, 4.46], "Zn91": [6.7, 2.13, 8.45], "Zn92": [7.51, 10.12, 0.45], "Zn93": [8.22, 10.15, 8.62], "Zn94": [5.88, 4.02, 2.28], "Zn95": [1.99, 7.36, 3.0], "Zn96": [-0.34, 0.94, 1.79], "Zn97": [8.82, 5.83, 8.37], "Zn98": [3.6, 5.01, 3.98], "Zn99": [4.89, 2.59, 5.84], "Zn100": [4.8, 6.81, 1.9], "Zn101": [5.79, 1.03, 2.75], "Zn102": [7.88, 0.27, 5.33], "Zn103": [1.96, 1.11, 10.2], "Zn104": [0.22, 4.29, 6.56], "Zn105": [2.72, 2.17, 2.69], "O106": [3.32, 7.0, 10.49]}}, "gap_in_hse06_ev": 2.66, "gap_in_r2scan_ev": 1.42, "levels": [{"charges": "+1/0", "above_valence_edge_in_hse06_ev": 1.22, "below_conduction_edge_in_hse06_ev": 1.44, "above_valence_edge_in_r2scan_ev": 0.38}, {"charges": "0/−1", "above_valence_edge_in_hse06_ev": 2.51, "below_conduction_edge_in_hse06_ev": 0.16, "above_valence_edge_in_r2scan_ev": 1.36}, {"charges": "−1/−2", "above_valence_edge_in_hse06_ev": 1.44, "below_conduction_edge_in_hse06_ev": 1.22, "above_valence_edge_in_r2scan_ev": 0.64}, {"charges": "0/−2", "above_valence_edge_in_hse06_ev": 1.97, "below_conduction_edge_in_hse06_ev": 0.69, "above_valence_edge_in_r2scan_ev": 1.0}], "vertical_levels": [{"from_charge": "+1", "to_charge": "0", "above_valence_edge_in_hse06_ev": 3.5, "below_conduction_edge_in_hse06_ev": -0.84, "notes_on_hse06": ["Here it lies within the conduction band."]}, {"from_charge": "−1", "to_charge": "−2", "above_valence_edge_in_hse06_ev": 3.15, "below_conduction_edge_in_hse06_ev": -0.49, "notes_on_hse06": ["Here it lies within the conduction band."]}], "u_by_charge_in_hse06_ev": {"0": 1.29, "−1": -1.07}, "states_in_hse06": [{"charge": "+1", "unpaired_electrons": 1, "carriers": "on or beside the defect", "lowest_of_the_charges_tried_at_fermi_levels": "below 1.22 eV", "formation_energy_in_hse06_ev": -0.19, "formation_energy_in_r2scan_ev": 0.57, "correction_included_in_hse06_ev": 0.19, "bonds_of_the_added_O": "O at 1.29, Sn at 2.26 Å", "O_atoms_that_moved_over_1.2_angstrom_and_may_have_moved_the_defect": 1, "new_bonds_between_anions": ["O31–O106 at 1.29 Å"], "atoms_with_most_spin": [{"atom": "O106", "spin": 0.55}, {"atom": "O31", "spin": 0.42, "from_the_added_atom_angstrom": 1.3, "bonds": "O at 1.29, Sn at 2.15 Å"}], "other_minima": [{"uncorrected_energy_over_this_in_hse06_ev": 0.13, "unpaired_electrons": 1}], "unpaired_electrons_tried_in_either_method": [1, 3], "starts": {"HSE06": 2, "r²SCAN": 29}, "largest_force_ev_per_angstrom": 0.008, "relaxed_positions_of_atoms_that_moved_over_0.15_angstrom": {"O7": [7.65, 9.19, 10.09], "O21": [7.4, 6.43, 10.57], "O24": [7.63, 4.52, 1.24], "O25": [5.18, 8.21, 0.44], "O28": [4.97, 5.24, 11.51], "O29": [5.4, 9.09, 8.49], "O31": [4.09, 5.75, 9.03], "O33": [3.37, 3.06, 10.09], "O35": [6.83, 6.78, 8.03], "O58": [6.65, 4.16, 8.77], "Sn65": [5.49, 5.19, 7.49], "Sn67": [6.17, 7.92, 9.93], "Sn78": [6.65, 4.59, 10.71], "Zn85": [9.06, 6.37, 0.52], "Zn100": [4.85, 6.75, 1.74], "Zn102": [7.99, 0.16, 5.21], "O106": [4.18, 6.89, 9.62]}}, {"charge": "0", "unpaired_electrons": 0, "carriers": "on or beside the defect", "lowest_of_the_charges_tried_at_fermi_levels": "above 1.22 eV and below 1.97 eV", "formation_energy_in_hse06_ev": 1.03, "formation_energy_in_r2scan_ev": 0.94, "bonds_of_the_added_O": "O at 1.42, Sn at 2.29, Sn at 2.31 Å", "new_bonds_between_anions": ["O31–O106 at 1.42 Å"], "other_minima": [{"uncorrected_energy_over_this_in_hse06_ev": 0.2, "unpaired_electrons": 0}, {"uncorrected_energy_over_this_in_hse06_ev": 0.37, "unpaired_electrons": 0}], "unpaired_electrons_tried_in_either_method": [0, 2], "starts": {"HSE06": 4, "r²SCAN": 27}, "largest_force_ev_per_angstrom": 0.02, "relaxed_positions_of_atoms_that_moved_over_0.15_angstrom": {"O1": [8.93, 0.79, 0.27], "O4": [9.02, 6.62, 5.5], "O5": [7.12, 2.37, 2.67], "O6": [0.01, 7.52, 3.61], "O9": [6.55, 7.83, 5.03], "O10": [1.45, 5.01, 8.07], "O16": [0.04, 9.68, 6.22], "O18": [9.81, 7.96, 7.86], "O20": [10.2, 5.99, 9.74], "O23": [10.16, 2.58, 2.16], "O24": [7.88, 4.43, 1.1], "O26": [9.73, 3.18, 10.83], "O28": [5.23, 5.12, 11.82], "O31": [4.71, 6.17, 9.4], "O32": [0.17, 4.38, 4.69], "O35": [6.86, 6.82, 8.01], "O36": [1.72, 7.63, 7.61], "O39": [0.99, 2.28, 9.55], "O42": [0.67, 0.38, 0.2], "O44": [2.22, -0.28, 8.35], "O48": [6.69, 2.54, 10.87], "O50": [7.63, 9.58, 6.82], "O51": [10.43, 5.45, 1.74], "O54": [4.51, 2.81, 1.37], "O55": [10.28, 10.33, 9.12], "O56": [8.37, 6.81, 2.97], "O57": [8.88, 9.58, 4.43], "O58": [6.64, 4.1, 8.75], "O60": [1.47, 5.07, 10.98], "O63": [1.91, 3.14, 1.43], "Sn65": [5.4, 5.22, 7.64], "Sn66": [2.39, 3.3, 8.43], "Sn69": [8.36, 2.49, 1.12], "Sn71": [9.28, 8.51, 6.03], "Sn73": [0.19, 3.97, 12.08], "Sn74": [1.22, 6.39, 9.45], "Sn75": [0.61, 9.27, 8.13], "Sn78": [6.73, 4.6, 10.66], "Sn82": [3.34, 4.47, 0.49], "Sn84": [10.0, 5.69, 3.73], "Zn85": [9.3, 6.4, 0.22], "Zn94": [6.09, 3.99, 2.25], "Zn96": [0.4, 1.07, 2.03], "Zn97": [8.99, 6.14, 8.2], "Zn102": [7.72, 0.45, 5.44], "Zn103": [1.98, 0.66, 10.0], "Zn105": [3.1, 2.24, 2.7], "O106": [3.42, 5.96, 9.98]}}, {"charge": "−1", "unpaired_electrons": 1, "carriers": "on or beside the defect", "formation_energy_in_hse06_ev": 3.54, "formation_energy_in_r2scan_ev": 2.3, "correction_included_in_hse06_ev": 0.02, "bonds_of_the_added_O": "Sn at 2.10, Sn at 2.13 Å", "atoms_with_most_spin": [{"atom": "O106", "spin": 0.71}, {"atom": "O31", "spin": 0.23, "from_the_added_atom_angstrom": 2.2, "bonds": "Sn at 2.02, Sn at 2.10, Sn at 2.27 Å"}], "other_minima": [{"uncorrected_energy_over_this_in_hse06_ev": 0.15, "unpaired_electrons": 1}], "unpaired_electrons_tried_in_either_method": [1], "starts": {"HSE06": 2, "r²SCAN": 31}, "largest_force_ev_per_angstrom": 0.041, "relaxed_positions_of_atoms_that_moved_over_0.15_angstrom": {"O1": [8.83, 0.8, 0.21], "O4": [9.05, 6.6, 5.47], "O5": [7.05, 2.46, 2.57], "O6": [0.04, 7.51, 3.62], "O10": [1.5, 5.01, 8.13], "O14": [1.04, 8.3, 10.04], "O16": [0.05, 9.61, 6.22], "O18": [9.83, 7.91, 7.86], "O20": [10.22, 5.92, 9.82], "O24": [7.96, 4.5, 0.93], "O26": [9.81, 3.11, 10.84], "O28": [5.32, 5.23, 11.91], "O29": [5.14, 8.83, 8.57], "O33": [3.62, 3.28, 10.07], "O36": [1.74, 7.59, 7.61], "O39": [1.05, 2.2, 9.49], "O44": [2.25, -0.37, 8.35], "O47": [1.04, 1.28, 4.03], "O50": [7.64, 9.59, 6.82], "O51": [10.51, 5.37, 1.83], "O54": [4.39, 2.96, 1.31], "O56": [8.39, 6.77, 2.95], "O57": [8.9, 9.53, 4.43], "O60": [1.45, 4.83, 11.06], "O63": [1.69, 2.66, 1.54], "Sn66": [2.43, 3.28, 8.42], "Sn68": [10.09, 1.37, 9.86], "Sn69": [8.32, 2.52, 1.03], "Sn70": [8.13, 3.44, 6.05], "Sn71": [9.28, 8.48, 6.05], "Sn73": [0.2, 3.82, 12.21], "Sn74": [1.21, 6.31, 9.58], "Sn75": [0.62, 9.19, 8.14], "Sn78": [6.68, 4.71, 10.54], "Sn82": [3.43, 4.66, 0.4], "Sn84": [10.05, 5.67, 3.78], "Zn85": [9.29, 6.23, 0.33], "Zn86": [6.59, 9.04, 3.52], "Zn87": [2.25, 2.1, 5.3], "Zn89": [4.07, 10.47, 8.03], "Zn94": [6.08, 4.08, 2.2], "Zn96": [0.49, 1.08, 2.03], "Zn97": [8.98, 6.13, 8.3], "Zn101": [5.96, 0.97, 2.72], "Zn102": [7.7, 0.46, 5.52], "Zn103": [1.96, 0.58, 9.99], "Zn105": [3.16, 2.3, 2.7], "O106": [3.17, 6.34, 10.34]}}, {"charge": "−2", "unpaired_electrons": 0, "lowest_of_the_charges_tried_at_fermi_levels": "above 1.97 eV", "formation_energy_in_hse06_ev": 4.98, "formation_energy_in_r2scan_ev": 2.94, "correction_included_in_hse06_ev": 0.21, "bonds_of_the_added_O": "Sn at 1.95, Sn at 1.95 Å", "other_minima": [{"uncorrected_energy_over_this_in_hse06_ev": 0.1, "unpaired_electrons": 0}, {"uncorrected_energy_over_this_in_hse06_ev": 0.37, "unpaired_electrons": 0}], "unpaired_electrons_tried_in_either_method": [0], "starts": {"HSE06": 3, "r²SCAN": 15}, "largest_force_ev_per_angstrom": 0.02, "relaxed_positions_of_atoms_that_moved_over_0.15_angstrom": {"O1": [8.84, 0.81, 0.2], "O3": [3.72, 0.92, 5.84], "O4": [9.06, 6.62, 5.47], "O5": [7.21, 2.41, 2.66], "O6": [0.06, 7.48, 3.62], "O10": [1.51, 5.04, 8.12], "O12": [10.01, 7.95, 0.83], "O13": [5.01, 1.19, 9.04], "O14": [0.83, 8.42, 9.93], "O16": [-0.01, 9.66, 6.14], "O18": [9.76, 8.0, 7.83], "O20": [10.16, 5.93, 9.78], "O23": [10.09, 2.5, 2.21], "O24": [7.97, 4.49, 0.96], "O26": [9.84, 3.13, 10.87], "O27": [7.7, 9.18, 1.97], "O28": [5.3, 5.14, 11.97], "O31": [5.22, 5.88, 9.56], "O33": [3.66, 3.42, 10.21], "O34": [3.17, 5.91, 2.02], "O36": [1.64, 7.63, 7.51], "O38": [9.05, 1.83, 5.42], "O39": [1.08, 2.24, 9.55], "O43": [6.01, 10.84, 4.29], "O44": [2.24, -0.33, 8.31], "O46": [8.43, 4.39, 4.28], "O47": [1.0, 1.27, 4.06], "O50": [7.58, 9.65, 6.77], "O51": [10.58, 5.3, 1.84], "O54": [4.7, 2.63, 1.58], "O57": [8.8, 9.49, 4.34], "O59": [9.39, 4.43, 7.26], "O60": [1.46, 4.85, 10.99], "O63": [1.74, 2.53, 1.51], "Sn66": [2.45, 3.34, 8.51], "Sn68": [10.08, 1.41, 9.85], "Sn69": [8.38, 2.53, 1.07], "Sn70": [8.13, 3.45, 6.13], "Sn71": [9.22, 8.53, 6.01], "Sn73": [0.33, 3.78, 12.19], "Sn74": [1.12, 6.41, 9.52], "Sn75": [0.58, 9.27, 8.05], "Sn78": [6.7, 4.7, 10.56], "Sn82": [3.46, 5.25, 0.09], "Sn84": [10.08, 5.62, 3.78], "Zn85": [9.32, 6.16, 0.35], "Zn86": [6.67, 9.14, 3.52], "Zn88": [10.37, 2.44, 4.19], "Zn89": [4.07, 10.45, 8.13], "Zn94": [6.11, 4.0, 2.24], "Zn96": [0.5, 1.05, 2.04], "Zn97": [8.97, 6.17, 8.25], "Zn98": [3.68, 5.05, 3.84], "Zn100": [5.01, 6.89, 2.02], "Zn101": [5.82, 1.14, 2.62], "Zn102": [7.58, 0.55, 5.5], "Zn103": [1.95, 0.58, 9.98], "Zn104": [0.29, 4.28, 6.7], "Zn105": [3.16, 2.29, 2.71], "O106": [2.93, 6.76, 10.19]}}]}